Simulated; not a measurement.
{"formula": "TlInSe2", "space_group": "I4/mcm", "property": "the elastic constants, and the bulk, shear and Young's moduli", "method": {"name": "small strains, starting from the crystal as relaxed in MS2", "program": "VASP 6.6.1", "run_in": "MS2", "as_run": ["VASP strained the relaxed crystal, in MS2."], "in_general": "The cell is strained slightly along each independent direction, its atoms are relaxed, and the elastic constants are read from the stresses, in the ground state's own method and magnetic order. The moduli are Hill's means for a dense polycrystal at 0 K. They say how a perfect crystal gives at first, and nothing of when it yields or breaks. Our DFT code, VASP or ABINIT gives the forces and stresses, and our own scripts fit the constants to them. Outside our DFT code they also relax the atoms, and they correct VASP's stress for its cutoff."}, "notes": ["VASP strained the relaxed crystal, in MS2."], "structure": {"cell": {"a": 8.073, "c": 6.85}, "sites": [["Tl", "4a", 0, 0, 0.25], ["In", "4b", 0, 0.5, 0.25], ["Se", "8h", 0.1736, 0.6736, 0]], "relaxed_in": "MS2", "starting_structure": "a measured one from the Crystallography Open Database"}, "values": {"bulk_modulus_in_GPa": 28, "shear_modulus_in_GPa": 15, "Young's_modulus_in_GPa": 38}, "notes_on_the_results": {"notes": ["Elastic constants in GPa (atoms relaxed under strains of about 1%, x along a and y in the plane of a and b): C₁₁ = 43.8, C₁₂ = 16.7, C₁₃ = 16.0, C₃₃ = 77.1, C₄₄ = 13.2, C₆₆ = 11.7.", "A polycrystal, by Hill's mean: bulk modulus 28.3 GPa, shear modulus 14.8 GPa, Young's modulus 37.8 GPa, Poisson's ratio 0.28."]}, "run_times": {"this_calculation": ["The learned potential PET-OMat, finite-difference Hessian to precondition DFT's relaxation, 5 runs (8 atoms): 7 to 9 s each on 4 vCPUs (Intel Xeon), summing to 40 s.", "VASP, MS2 relaxation in a fixed cell for the elastic constants, 5 runs (8 atoms, 5×5×5 k-mesh): from 1.7 min (1 step) to 5.7 min (3 steps) on 16 vCPUs, summing to 22 min.", "Together these used 5.9 vCPU-hours."]}}